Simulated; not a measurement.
{"subject": "Segregation of Sn to the coincidence interface of Ir(111) with Ti-terminated TiN(111)", "series": ["Guests at the coincidence interface of Ir(111) with Ti-terminated TiN(111), in which the guest changes", "Sn at the interfaces of Ir (fcc), in which the other material or the faces that meet changes"], "method": "Plane-wave PAW r²SCAN, at a cutoff of 570 eV, with no spin–orbit coupling, zero-point energy or entropy. The periodic cell has 187 sites and one guest for every 1.02 nm² of the interface, 10.9 Å from its images. Its size is fixed, and its second interface, whose atoms are held, is 13.4 Å away across the Ir. The learned potential PET-MAD proposed forms at the interface from 27 starts. r²SCAN relaxed 7 of those forms, mostly the likeliest to be lowest. The perfect crystal, in a cell of 108 sites, was searched likewise. The starts had the guest both on sites and in holes, and an atom that it replaces goes to the perfect crystal. A guest beside a vacancy wasn't tried, and a large one may lie lower there. Nor was it tried on the sites of the TiN or inside that, where it may lie lower. Relaxations ran to 0.015 eV/Å, looser than the program's default, on 4 k-points with a Gaussian smearing of 0.25 eV. Each energy is a single point on 25 k-points, at a smearing of 0.15 eV, with a search for lower electronic states, extrapolated to no smearing. In those the program solves a few k-points and interpolates to the rest, which isn't its default, and the search's trials take a coarser mesh. The other cells' meshes are about as dense. The other methods are such single points on r²SCAN's lowest structures, scaled to their own volume of Ir: PBEsol (480 eV, lengths × 0.9959) and RPBE (480 eV, lengths × 1.011). Neighbours are an element's atoms up to 1.25 times as far as its nearest. A segregation energy is a form's energy less that of the guest's lowest form in the perfect crystal, so a negative one means that the interface binds it. Whether the guest would dissolve or precipitate isn't tested.", "known_errors": "In our tests on 6 cases at interfaces, twice the area moved the lowest segregation energy by 0.04 eV on average (8% of the mean size, and at most 0.11 eV), and the change in the work of separation by 0.07 eV on average (8% of the mean size, and at most 0.18 eV). Harder searches on other potentials found a form over 0.05 eV lower, in the bulk or at the interface, in none of 20 random cases, and on the faces in 4 of 20. None of those tests had a compound wire or SiO2. ", "lab_check": "Too few measurements could be compared to pass or fail our segregation energies at interfaces. Against the only one, a loosely measured enthalpy at Al's interface with Al₂O₃, r²SCAN bound the guest too weakly, by 57% of the measured size.", "clean_interface": {"method": "r²SCAN", "surface_cells_of_wire_and_partner": [16, 13], "angle_between_their_shortest_lattice_vectors_deg": 13.9, "wire_strain_percent": 0, "partner_principal_strains_percent": [0.8, 0.8], "wire_thickness_A": 13.4, "partner_thickness_A": 9.4, "wire_atoms_in_a_full_layer": 16, "wire_atoms_added_at_the_interface": 0, "wires_outer_layers": [{"atoms": 16, "spacing_from_the_partners_first_layer_A": 2.2}], "pairs_across_the_interface": {"Ir-N": {"shortest_A": 3.36}, "Ir-Ti": {"shortest_A": 2.41, "within_3.61_A": {"pairs_per_nm2": 46.9, "mean_A": 2.88}}}, "work_of_separation_J_m2": 5.85, "work_of_parting_one_layer_within_the_wire_J_m2": 3.65, "found_by": "learned potentials' searches over translations and the number of the wire's atoms, with the lowest forms relaxed in r²SCAN. The orientation and termination were chosen, and the interface was kept sharp."}, "in_the_perfect_crystal": [{"form": "in place of Ir", "r²SCAN": {"site_without_the_guest": {"neighbours": "12 Ir at a mean 2.72 Å", "Voronoi_volume_A3": 14.2}, "guest_to_neighbours_A": {"Ir": [2.76, 2.76, 2.76, 2.76, 2.76, 2.76, 2.76, 2.76, 2.76, 2.76, 2.76, 2.76]}, "guest_Voronoi_volume_A3": 14.9, "largest_move_of_the_host_A": 0.04, "guest_Bader_charge_e": 1.2, "guest_Hirshfeld_moment_muB": 0.0}, "PBEsol": {"guest_Hirshfeld_moment_muB": 0.0}, "RPBE": {"guest_Hirshfeld_moment_muB": 0.0}}], "at_the_interface": [{"form": "in place of Ir, 3.4 Å from the plane", "such_places_per_nm2": 2.93, "r²SCAN": {"site_without_the_guest": {"neighbours": "12 Ir at a mean 2.74 Å", "Voronoi_volume_A3": 14.5}, "guest_to_neighbours_A": {"Ir": [2.74, 2.75, 2.76, 2.76, 2.8, 2.8, 2.8, 2.81, 2.83, 2.84, 2.85, 2.86]}, "guest_Voronoi_volume_A3": 15.5, "largest_move_of_the_host_A": 0.14, "guest_Bader_charge_e": 1.09, "guest_Hirshfeld_moment_muB": 0.0, "segregation_energy_eV": -0.38}, "PBEsol": {"guest_Hirshfeld_moment_muB": 0.0}, "RPBE": {"guest_Hirshfeld_moment_muB": 0.0}}, {"form": "in place of Ir, 3.4 Å from the plane", "such_places_per_nm2": 2.93, "r²SCAN": {"site_without_the_guest": {"neighbours": "12 Ir at a mean 2.73 Å", "Voronoi_volume_A3": 14.4}, "guest_to_neighbours_A": {"Ir": [2.74, 2.75, 2.76, 2.77, 2.77, 2.78, 2.8, 2.82, 2.83, 2.83, 2.83, 2.85]}, "guest_Voronoi_volume_A3": 15.4, "largest_move_of_the_host_A": 0.12, "guest_Bader_charge_e": 1.1, "guest_Hirshfeld_moment_muB": 0.0, "segregation_energy_eV": -0.35}}, {"form": "in place of Ir, 3.4 Å from the plane", "such_places_per_nm2": 2.93, "r²SCAN": {"site_without_the_guest": {"neighbours": "12 Ir at a mean 2.73 Å", "Voronoi_volume_A3": 14.3}, "guest_to_neighbours_A": {"Ir": [2.74, 2.75, 2.75, 2.76, 2.76, 2.78, 2.79, 2.8, 2.82, 2.83, 2.83, 2.84]}, "guest_Voronoi_volume_A3": 15.3, "largest_move_of_the_host_A": 0.12, "guest_Bader_charge_e": 1.12, "guest_Hirshfeld_moment_muB": 0.0, "segregation_energy_eV": -0.33}}, {"form": "in place of Ir, 3.4 Å from the plane", "such_places_per_nm2": 2.93, "r²SCAN": {"site_without_the_guest": {"neighbours": "12 Ir at a mean 2.72 Å", "Voronoi_volume_A3": 14.3}, "guest_to_neighbours_A": {"Ir": [2.7, 2.72, 2.75, 2.76, 2.78, 2.79, 2.79, 2.8, 2.81, 2.82, 2.82, 2.87]}, "guest_Voronoi_volume_A3": 15.2, "largest_move_of_the_host_A": 0.15, "guest_Bader_charge_e": 1.12, "guest_Hirshfeld_moment_muB": 0.0, "segregation_energy_eV": -0.19}}, {"form": "in place of Ir, 3.4 Å from the plane", "such_places_per_nm2": 2.93, "r²SCAN": {"site_without_the_guest": {"neighbours": "12 Ir at a mean 2.72 Å", "Voronoi_volume_A3": 14.3}, "guest_to_neighbours_A": {"Ir": [2.75, 2.76, 2.76, 2.76, 2.77, 2.78, 2.78, 2.78, 2.79, 2.81, 2.81, 2.82]}, "guest_Voronoi_volume_A3": 15.2, "largest_move_of_the_host_A": 0.14, "guest_Bader_charge_e": 1.12, "guest_Hirshfeld_moment_muB": 0.0, "segregation_energy_eV": -0.15}}, {"form": "in place of Ir, 3.4 Å from the plane (the tightest site)", "such_places_per_nm2": 0.98, "r²SCAN": {"site_without_the_guest": {"neighbours": "12 Ir at a mean 2.71 Å", "Voronoi_volume_A3": 14.0}, "guest_to_neighbours_A": {"Ir": [2.73, 2.74, 2.74, 2.74, 2.74, 2.75, 2.77, 2.77, 2.78, 2.79, 2.8, 2.8]}, "guest_Voronoi_volume_A3": 14.9, "largest_move_of_the_host_A": 0.08, "guest_Bader_charge_e": 1.14, "guest_Hirshfeld_moment_muB": 0.0, "segregation_energy_eV": 0.06}}, {"form": "in place of Ir, 1.1 Å from the plane (the roomiest site)", "such_places_per_nm2": 2.93, "r²SCAN": {"site_without_the_guest": {"neighbours": "2 Ti at a mean 2.67 Å, 9 Ir at a mean 2.74 Å and 3 N at a mean 3.92 Å", "Voronoi_volume_A3": 14.8}, "guest_to_neighbours_A": {"Ir": [2.71, 2.71, 2.73, 2.75, 2.77, 2.78, 2.81, 2.82, 2.83], "Ti": [2.72, 2.93, 3.34], "N": [3.53, 4.2, 4.32]}, "guest_Voronoi_volume_A3": 15.7, "largest_move_of_the_host_A": 0.11, "guest_Bader_charge_e": 0.6, "guest_Hirshfeld_moment_muB": 0.0, "segregation_energy_eV": 0.25}}], "lowest_form": {"segregation_energy_eV": {"r²SCAN": -0.38, "PBEsol": -0.38, "RPBE": -0.37}, "agreement": "The methods agree on the sign. In r²SCAN, PBEsol and RPBE the interface binds the guest. They span 0.01 eV, or 3% of the largest."}, "cohesion": {"method": "The cell is parted between its two materials by 13 Å of vacuum, with a dipole correction, and relaxed. The change in the work of separation is the guest's energy on the faces less that in its lowest form at the interface (Rice and Wang's measure), so a positive one strengthens it and a negative one embrittles it. This is ideal brittle parting, with no plasticity, and it matters only as far as the guest gathers there. r²SCAN relaxed 7 of the potential's forms on the faces. The two materials stay joined at the cell's second interface.", "lab_check": "This sort missed its lab check, of the sign of a guest's effect on adhesion. With the guest in the lowest form that counted on either face, r²SCAN (in some cases r²SCAN+rVV10) had the right sign in 12 of 13 cases where it lowers a measured adhesion, and in 6 of 11 where it raises one (3 of 11 before we found values on oxides' faces unsound, and stopped counting them). With the guest kept on the wire's face those were 9 of 13 and 9 of 11. Most of the measurements are loose, and a bare face can be far more reactive than a real one.", "doubts": ["Some of these results are doubtful; see the notes after them."], "with_the_guest_on_the_face_of_the_wire": {"form": "in place of Ir, 0.5 Å beyond the outermost plane of the face of Ir", "r²SCAN": {"site_without_the_guest": {"neighbours": "9 Ir at a mean 2.71 Å"}, "guest_off_that_site_A": 0.49, "guest_to_neighbours_A": {"Ir": [2.82, 2.82, 2.82, 2.82, 2.83, 2.83, 3.06, 3.06, 3.06]}, "largest_move_of_the_host_A": 0.07, "guest_Bader_charge_e": 0.79, "guest_Hirshfeld_moment_muB": 0.0, "change_in_work_function_eV": -0.2, "segregation_energy_eV": -2.31}, "PBEsol": {"guest_Hirshfeld_moment_muB": 0.0}, "RPBE": {"guest_Hirshfeld_moment_muB": 0.0}, "change_in_work_of_separation_eV_per_guest": {"r²SCAN": -1.93, "PBEsol": -2.01, "RPBE": -1.83}}, "with_the_guest_on_the_face_of_the_other_material": {"form": "added, 2.2 Å beyond the outermost plane of the face of TiN", "r²SCAN": {"guest_to_neighbours_A": {"Ti": [2.85, 2.85, 2.85], "N": [3.8, 3.8, 3.8]}, "largest_move_of_the_host_A": 0.03, "guest_Bader_charge_e": -0.83, "guest_Hirshfeld_moment_muB": 0.29, "change_in_work_function_eV": 0.15}, "PBEsol": {"guest_Hirshfeld_moment_muB": 0.05}, "RPBE": {"guest_Hirshfeld_moment_muB": 0.11}}, "notes_on_the_results": {"doubts": ["In r²SCAN, PBEsol and RPBE, on the faces, the cell without the guest is magnetic, and the guest can change its moments.", "The clean Ir parts more easily within itself, so this isn't where the joint would break, and its own atoms may also gain by staying on the other face."]}}, "structure": {"about": "The lowest form at the interface, relaxed in r²SCAN, in Å, from the guest outwards. The interface is normal to z.", "cell": [[10.875, 0.0, 0.0], [-5.437, 9.418, 0.0], [5.437, -3.139, 22.777]], "atoms": "Sn 0.00 0.00 0.00; Ir -2.74 0.02 -0.15; Ir 1.36 -2.39 -0.10; Ir 2.76 0.04 -0.10; Ir 1.34 2.41 -0.11; Ir -1.38 -0.89 2.26; Ir -0.03 1.58 2.31; Ir -1.40 -2.43 -0.13; Ir -1.41 2.43 -0.10; Ir -0.02 -1.57 -2.36; Ir 1.35 0.81 -2.36; Ir 1.43 -0.78 2.33; Ir -1.38 0.82 -2.37; Ir -2.67 1.54 2.17; Ir 2.66 1.59 2.21; Ir -0.05 -3.17 2.18; Ir 2.68 -1.54 -2.33; Ir -2.72 -1.55 -2.34; Ir -0.02 3.15 -2.33; Ir -4.03 -0.81 2.04; Ir 2.71 -3.07 2.17; Ir 4.04 -2.30 -0.14; Ti 1.33 0.81 4.40; Ir 1.25 3.94 2.17; Ti -1.60 0.17 4.39; Ir -2.80 -3.18 2.05; Ir 4.12 -0.71 2.16; Ir -4.09 -2.34 -0.17; Ir -4.07 2.38 -0.11; Ir 1.33 -3.91 -2.33; Ir 2.70 3.14 -2.34; Ir 4.06 0.81 -2.34; Ir -1.40 3.99 2.18; Ir -1.37 -3.93 -2.34; Ir -4.08 0.82 -2.34; Ir -2.74 3.16 -2.33; Ir 1.35 -0.76 -4.55; Ir -1.36 -0.78 -4.55; Ir -0.03 1.58 -4.56; Ti 0.51 -2.04 4.38; Ti -0.73 2.95 4.37; Ir 2.68 -4.68 -0.11; Ir 2.68 4.69 -0.13; Ir -5.42 0.04 -0.13; Ir -0.01 -3.14 -4.56; Ir 2.70 1.61 -4.57; N 0.06 -0.36 5.54; Ir -2.75 1.60 -4.56; Ti -2.34 -2.71 4.38; Ti 3.38 -1.41 4.37; Ir -5.38 1.56 2.17; Ir 4.04 -3.89 -2.33; Ir -4.09 3.94 2.21; Ir 5.41 -1.54 -2.34; Ir 2.70 -3.11 -4.55; Ir 4.06 -0.74 -4.54; Ir -2.73 -3.13 -4.53; N 0.96 2.52 5.53; Ir -4.09 -0.76 -4.53; Ti 2.24 3.71 4.36; Ir 1.32 3.94 -4.54; Ti -3.73 2.30 4.35; Ir -1.40 3.94 -4.54; N -2.03 1.83 5.55; Ti 4.22 1.55 4.34; N -2.89 -1.07 5.49; N 3.00 0.31 5.52; N -0.74 -3.28 5.54; N 2.15 -2.60 5.54; Ir 5.41 -3.07 2.02; Ti -0.29 -4.95 4.36; Ti 2.58 -4.31 4.36; Ir -5.45 3.15 -2.32; Ir 0.00 0.01 -6.76; Ti -0.33 1.32 6.75; Ti -1.18 -1.58 6.74; Ti 1.74 -0.88 6.75; Ir 5.38 -4.68 -0.13; Ir -5.45 4.70 -0.11; Ir -6.81 2.37 -0.10; Ir -2.70 0.00 -6.74; Ir -1.36 -2.37 -6.74; Ir -5.45 1.61 -4.54; Ir -4.10 3.94 -4.55; Ir 2.70 0.05 -6.76; Ir 1.35 -2.32 -6.78; Ir 1.32 2.37 -6.77; Ir -1.37 2.37 -6.78; Ti -3.28 0.59 6.72; N 3.88 3.23 5.54; Ti 2.61 2.02 6.74; N -4.96 1.08 5.53; Ti 6.23 -0.58 4.36; N 5.09 -1.89 5.48; Ir 5.41 -3.11 -4.53; Ti 0.91 -3.77 6.73; N 1.33 -5.46 5.57; Ti 5.54 -3.65 4.36; Ti -2.43 3.49 6.73; N 1.34 0.82 7.97; N -1.60 0.11 7.96; Ir 6.77 -3.92 -2.34; Ir -6.86 3.89 2.17; Ti 4.67 -0.16 6.72; Ir 4.05 -2.28 -6.74; Ir -4.10 -2.33 -6.70; Ir -0.06 4.73 -6.74; Ir -4.07 2.38 -6.77; N 0.48 -2.08 7.97; Ti 3.84 -3.06 6.71; N 4.26 -4.76 5.54; N -0.75 3.01 7.97; Ir -5.44 0.06 -6.73; Ir -2.75 4.75 -6.77; N 3.42 -1.37 7.95; N -2.43 -2.80 7.94; Ti -5.35 2.74 6.72; N -3.68 2.27 7.98; Ir -6.82 3.94 -4.54; Ir -1.36 0.74 -9.03; N 4.27 1.53 7.97; Ir -0.01 -1.60 -9.04; Ti 0.07 -0.38 9.18; Ir 1.34 0.81 -9.07; N 2.58 -4.25 7.98; N -0.34 -4.99 7.98; Ir -2.73 -1.62 -8.90; Ir 2.75 -1.48 -9.03; Ti 0.93 2.51 9.18; Ti -1.99 1.79 9.20; Ir -0.08 3.19 -9.04; Ti 3.01 0.32 9.18; Ti -2.85 -1.11 9.19; Ti 6.77 -2.32 6.68; Ti 2.16 -2.56 9.20; Ti -0.77 -3.30 9.21; Ir -5.47 4.72 -6.77; Ir -4.01 0.81 -9.02; Ir -6.84 2.38 -6.77; N 7.24 -4.00 5.48; Ir -2.74 3.20 -9.08; N 6.35 -0.63 7.94; N 5.52 -3.53 7.94; Ti 5.96 -5.22 6.73; Ti 3.85 3.21 9.20; N -0.32 1.33 10.40; Ir -5.40 -1.49 -8.90; N -1.21 -1.60 10.37; N 1.72 -0.88 10.40; Ti 5.10 -1.85 9.19; Ir -1.42 5.60 -9.02; Ti 1.34 -5.46 9.24; N -3.24 0.56 10.38; N 2.61 2.00 10.40; Ti 5.95 1.05 9.21; Ir -5.43 3.15 -9.08; N 0.86 -3.79 10.44; Ti 4.27 -4.73 9.21; Ti 0.08 -0.34 -11.22; Ir -6.77 0.86 -9.04; N 4.70 -0.19 10.37; Ir -4.13 5.51 -9.08; N 3.85 -3.02 10.38; Ti 0.97 2.47 -11.22; Ti -2.03 1.83 -11.21; Ti 2.96 0.30 -11.22; Ir -8.22 4.71 -6.74; Ti -2.87 -0.98 -11.22; Ti 2.14 -2.61 -11.21; Ti 8.88 -4.49 6.71; N -5.31 2.71 10.44; Ti -1.14 4.61 -11.22; Ti -5.01 1.06 -11.22; Ti 7.20 -4.01 9.19; N 3.02 -5.89 10.44; N 7.63 -5.70 7.96; Ir -6.87 5.45 -9.02; N 6.77 -2.33 10.35; Ti -4.10 3.95 -11.24; Ir -8.25 3.18 -9.03; Ti -5.88 -1.93 -11.22; N 5.96 -5.19 10.37; Ti -6.98 3.22 -11.21; Ti -6.15 6.18 -11.22; Ir -9.61 5.55 -8.90; N 8.84 -4.51 10.38; Ti -8.99 5.36 -11.22"}, "run_times": ["relaxations with the learned potential PET-MAD, which propose the guest's sites, 3 runs (108 to 187 atoms): 146 to 327 s each on 16 vCPUs (AMD EPYC).", "r²SCAN relaxation, 4 runs (108 to 109 atoms): 135 to 629 s each on 8 vCPUs (AMD EPYC, Intel Xeon).", "r²SCAN single point, with a search for lower electronic states, in the DFT code, 7 runs (108 to 187 atoms): 302 to 4,965 s each on 16 vCPUs (AMD EPYC, Intel Xeon).", "r²SCAN single point, with a search for lower electronic states, in the DFT code, 2 runs (108 to 187 atoms): 38 to 132 s each on one H200.", "PBEsol stresses of the perfect crystal, for its lattice, in the DFT code (1 atoms): 5 s on 16 vCPUs (AMD EPYC).", "PBEsol single point, with a search for lower electronic states, in the DFT code, 2 runs (108 to 187 atoms): 130 to 890 s each on 16 vCPUs (Intel Xeon).", "PBEsol single point, with a search for lower electronic states, in the DFT code, 3 runs (108 to 187 atoms): 21 to 77 s each on one H200.", "RPBE stresses of the perfect crystal, for its lattice, in the DFT code (1 atoms): 5 s on 16 vCPUs (AMD EPYC).", "RPBE single point, with a search for lower electronic states, in the DFT code, 2 runs (108 to 187 atoms): 178 to 1,175 s each on 16 vCPUs (AMD EPYC, Intel Xeon).", "RPBE single point, with a search for lower electronic states, in the DFT code, 3 runs (108 to 187 atoms): 22 to 76 s each on one H200.", "r²SCAN relaxation, 2 runs (187 atoms): 16 to 57 s each on one H200.", "r²SCAN relaxation, 8 runs (187 atoms): 253 to 690 s each on 16 vCPUs (AMD EPYC, Intel Xeon).", "r²SCAN single point, with a search for lower electronic states, in the DFT code, in which at least one calculation stopped for want of memory: 142 s on 16 vCPUs (Intel Xeon).", "r²SCAN single point, with a search for lower electronic states, in the DFT code (187 atoms): 2,463 s on 32 vCPUs (Intel Xeon).", "r²SCAN relaxation, 8 runs (187 to 188 atoms): 53 to 72 s each on one H100.", "r²SCAN single point, with a search for lower electronic states, in the DFT code, 4 runs (187 to 188 atoms): 136 to 185 s each on one H100.", "PBEsol single point, with a search for lower electronic states, in the DFT code, 3 runs (187 to 188 atoms): 52 to 119 s each on one H100.", "RPBE single point, with a search for lower electronic states, in the DFT code, 3 runs (187 to 188 atoms): 50 to 150 s each on one H100."]}